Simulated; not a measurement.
{"formula": "Rb2Ni2USe4", "space_group": "P-1", "property": "band gap", "method": {"name": "HSE06, without phonons or spin–orbit coupling", "program": "dft", "known_error": "We have no test on such magnets, and in our tests on four magnetic dioxides of actinides HSE06 missed the measured gap by 0.3 eV on average."}, "notes": ["The least direct gap is taken within one spin.", "HSE06's band edges were sought on its k-mesh, at points where the ground state's bands lie at or near their edges, and where its own levels pointed to a narrower gap. So a place that symmetry doesn't fix is usually taken from those bands, and is only rough.", "HSE06 can open a false gap in a magnetic chalcogenide, pnictide or intermetallic compound of V, Cr, Fe, Co or Ni that is really a metal, or make a real gap far too wide: in one of our tests three times the measured one.", "HSE06 with spin–orbit coupling isn't set up here for magnets.", "Spin–orbit coupling, which is left out, splits a partly filled f shell, and may change this gap markedly.", "Coordinates of k are in the reciprocal axes of the conventional cell.", "The remaining notes are on the crystal's structure and ground state.", "A partly filled 5f shell has several states in r²SCAN, and a calculation can end in one that is up to 0.1 eV per atom above the lowest, with another gap and another ranking of the magnetic orders. In our tests, r²SCAN's volumes for metals with moments on uranium ran from 4% too small to 7% too large. An order of the 5f electrons can distort a crystal far more here than it really does: in our tests it strained a cubic one by 3.5%.", "DFT can miss strong correlation in the 5f bands of uranium, so the real states at the Fermi level may be quite different.", "r²SCAN+rVV10 can give a metal moments that are too large, or that the real one lacks, and can choose the wrong order."], "caution": "The crystal's structure or ground state is in some doubt; see the notes after the results.", "values": {"band_gap_eV": 1.65, "gap_type": "indirect, but nearly direct", "valence_top_at": "Γ", "conduction_bottom_at": "near k = (0, 0.25, 0)", "least_direct_gap_eV": 1.66, "least_direct_gap_at": "Γ", "band_gap_with_spin_orbit_eV": null}, "structure": {"cell": {"a": 4.02, "b": 7.658, "c": 8.115, "alpha": 108.58, "beta": 90.48, "gamma": 104.95}, "sites": [["Rb", "2i", 0.1391, 0.269, 0.5544], ["Ni", "2i", 0.3455, 0.6223, 0.0091], ["U", "1a", 0, 0, 0], ["Se", "2i", 0.1801, 0.4, 0.1708], ["Se", "2i", 0.4744, 0.9449, 0.2268]], "relaxed_in": "r²SCAN+rVV10", "starting_structure": "a calculated one from the Alexandria database"}, "ground_state": {"method": "r²SCAN+rVV10", "program": "dft", "energy_above_hull_meV_per_atom": 30, "band_gap_eV": 0.0, "band_gap_with_spin_orbit_eV": 0.0, "magnetic_order": "ferrimagnetic"}, "notes_on_the_results": {"notes": ["At their nearest, the two edges' k-points lie 0.23 Å⁻¹ apart.", "Both edges belong to the spin of the negative moments.", "The structure was relaxed as a metal's, since r²SCAN+rVV10 leaves it no gap.", "The remaining notes are on the crystal's structure and ground state.", "The crystal's relaxation began in space group C2/m with 9 atoms in the primitive cell, and didn't keep that symmetry.", "The ground state's moments on uranium are the spins alone, without the orbital moments that spin–orbit coupling brings. The real moments on uranium, and their order, may be quite different, and in many such metals they vanish.", "Against the structure on which the magnetic orders were first compared, the lowest one's relaxation shifts atoms by up to 0.14 Å."]}, "run_times": {"this_property": ["HSE06 single point with band energies, 3 runs (9 atoms, 84 k-points, spin-polarised): from 63 min (bands at 10 k-points) to 2.0 h (bands at 1 k-point) on 16 vCPUs, summing to 4.8 h.", "PBEsol+U single point, 2 runs (9 atoms, 12 k-points, spin-polarised): 18 s to 3.9 min each on 4 vCPUs (Intel Xeon).", "PBEsol+U search for the lowest filling of the orbitals (9 atoms, 12 k-points, spin-polarised, light settings): 3.5 min on 4 vCPUs (Intel Xeon).", "Together these used 78 vCPU-hours."]}}